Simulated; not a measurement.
{"formula": "Ba4Ge3S9Cl2", "space_group": "P6_3", "property": "the gap in a hybrid made for molecules, with unscreened exchange at long range", "method": {"name": "a long-range corrected hybrid, starting from the crystal as relaxed in r²SCAN+rVV10", "program": "dft", "settings": {"hybrid": "CAM-B3LYP"}, "run_in": "CAM-B3LYP", "as_run": ["The DFT code calculated the crystal as relaxed in r²SCAN+rVV10, with no atom moved, in CAM-B3LYP, which has 19% exact exchange at short range and 65% at long range, with parameters fitted to molecules."], "in_general": "CAM-B3LYP (Yanai et al., 2004) and LC-ωPBE (Vydrov and Scuseria, 2006) lack a crystal's screening. Spin–orbit coupling and zero-point motion are left out. Allowing for those, in our tests CAM-B3LYP's gaps were 1 to 3 eV too wide in semiconductors and main-group oxides, and LC-ωPBE's 4 to 5, reaching 5 and 7 with partly filled d shells. CAM-B3LYP was within about 1 eV in alkali halides and alkaline-earth fluorides. The DFT code gives the levels and the moments. Our own scripts find the band edges, taking levels between the k-mesh's points from a like hybrid of shorter range."}, "notes": ["The DFT code calculated the crystal as relaxed in r²SCAN+rVV10, with no atom moved, in CAM-B3LYP, which has 19% exact exchange at short range and 65% at long range, with parameters fitted to molecules."], "structure": {"cell": {"a": 9.787, "c": 12.058}, "sites": [["Ba", "2b", "1/3", "2/3", 0], ["Ba", "6c", 0.076, 0.3294, 0.6836], ["Ge", "6c", 0.1154, 0.4459, 0.3524], ["S", "6c", 0.0707, 0.7535, 0.9393], ["S", "6c", 0.0863, 0.4241, 0.1738], ["S", "6c", 0.1147, 0.6635, 0.4164], ["Cl", "2a", 0, 0, 0.2196], ["Cl", "2b", "1/3", "2/3", 0.7411]], "relaxed_in": "r²SCAN+rVV10", "starting_structure": "a measured one from the Crystallography Open Database"}, "values": {"band_gap_by_CAM-B3LYP_in_eV": 6.59}, "notes_on_the_results": {"notes": ["Band gap (CAM-B3LYP): 6.59 eV, indirect, from M to Γ. The least direct gap is 6.63 eV, at Γ. r²SCAN+rVV10's own gap is 3.05 eV, and its least direct gap is 3.10 eV."]}, "run_times": {"this_calculation": ["CAM-B3LYP single point (36 atoms, 2×2×2 k-mesh): 1.9 min on 32 vCPUs (Intel Xeon).", "The DFT code, double-range-separated hybrid single point with band energies (36 atoms, 2×2×2 k-mesh, bands at 2 k-points): 3.1 min on 32 vCPUs (AMD EPYC).", "Together these used 2.7 vCPU-hours."]}}